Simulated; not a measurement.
{"formula": "C6H8KN5O2", "space_group": "C2/c", "property": "phonon spectrum", "method": {"name": "harmonic phonons by finite displacements in r²SCAN+rVV10", "program": "The DFT code for the forces and phonopy 4.13 for the interpolation, with our own scripts for the force constants and sums", "known_error": "In our tests of r²SCAN on insulators without moments, the highest optical frequency at Γ, without any longitudinal shift, was typically 1.3% from the measured one (91 crystals) and the entropy at 298 K 1.2% (62), with nine in ten within about 6 and 4%, but one soft polar mode was 30% too low."}, "notes": ["The force constants are from frozen waves at 6 distinct wavevectors, on a superlattice that is at least 14 Å across.", "The LO–TO splitting is from Born charges and ε∞ found by perturbation theory with r²SCAN.", "The optical frequencies at Γ are without the shift of the longitudinal modes.", "The sums over the modes are given whether or not the crystal survives to each temperature, and leave out anharmonicity and thermal expansion.", "An instability between the calculated wavevectors could be missed, as could a weak one to a uniform strain.", "The Debye temperature is that of a Debye spectrum with the same mean frequency, and can lie far from the usual one, which rests on the sound waves.", "The dispersion's lines are in the reciprocal axes of the conventional cell, and run from Γ up to the wave that doubles the primitive cell. A point with * is interpolated, which is least sure for the lowest branches, and can make a real mode imaginary. At ζ = 0 the longitudinal modes have their shift for that direction. Only the lowest and the highest modes are listed, and … stands for the rest.", "Wavevectors q are in the reciprocal axes of the conventional cell.", "The remaining notes are on the crystal's structure and ground state.", "The gap in r²SCAN+rVV10 is typically 20 to 30% too narrow, by our tests."], "caution": "Some of these results are doubtful; see the notes after them.", "structure": {"cell": {"a": 12.009, "b": 12.257, "c": 7.041, "beta": 116.21}, "sites": [["K", "4a", 0, 0, 0], ["C", "4e", 0, 0.413, 0.25], ["C", "4e", 0, 0.5316, 0.25], ["C", "8f", 0.101, 0.2415, 0.2762], ["C", "8f", 0.1059, 0.3544, 0.2785], ["O", "8f", 0.1576, 0.0925, 0.8668], ["N", "4e", 0, 0.1845, 0.25], ["N", "8f", 0.0605, 0.3041, 0.7835], ["N", "8f", 0.1015, 0.4062, 0.8061], ["H", "8f", 0.1361, 0.1705, 0.8458], ["H", "8f", 0.1819, 0.1943, 0.2952], ["H", "8f", 0.1898, 0.3958, 0.2974], ["H", "8f", 0.2411, 0.0889, 0.9857]], "relaxed_in": "r²SCAN+rVV10", "starting_structure": "a measured one from the Crystallography Open Database"}, "values": {"has_imaginary_modes": null, "highest_frequency_cm-1": 3411, "optical_frequencies_at_gamma_cm-1": [41, 48, 56, 62, 72, 73, 75, 91, 98, 103, 107, 114, 116, 133, 134, 147, 150, 150, 153, 156, 162, 167, 169, 175, 180, 189, 193, 200, 207, 249, 254, 273, 283, 317, 318, 373, 375, 392, 401, 466, 467, 544, 548, 674, 676, 703, 709, 709, 713, 716, 722, 742, 745, 751, 755, 757, 759, 776, 783, 783, 784, 790, 794, 800, 801, 869, 870, 910, 914, 995, 1001, 1007, 1011, 1015, 1017, 1049, 1052, 1074, 1075, 1083, 1084, 1114, 1115, 1115, 1115, 1165, 1166, 1194, 1195, 1240, 1241, 1252, 1255, 1295, 1296, 1339, 1341, 1400, 1401, 1453, 1453, 1473, 1475, 1550, 1550, 1584, 1585, 1638, 1638, 1673, 1683, 1689, 1696, 3122, 3123, 3124, 3125, 3182, 3183, 3183, 3183, 3315, 3321, 3323, 3329, 3332, 3332, 3361, 3381], "highest_longitudinal_frequency_at_gamma_cm-1": 3411, "frequencies_at_zone_boundary_cm-1": {"q = (1/2, 1/2, 0)": [23, 37, 39, 46, 50, 51, 56, 62, 73, 85, 89, 94, 104, 106, 117, 118, 126, 130, 145, 146, 153, 160, 162, 166, 168, 169, 176, 179, 183, 198, 199, 207, 250, 260, 268, 281, 318, 319, 373, 374, 396, 396, 466, 467, 546, 548, 675, 676, 703, 707, 714, 715, 719, 720, 741, 743, 751, 753, 761, 763, 773, 782, 785, 787, 789, 797, 798, 804, 870, 871, 911, 912, 998, 998, 1010, 1011, 1016, 1016, 1049, 1051, 1075, 1075, 1083, 1083, 1114, 1114, 1116, 1117, 1166, 1166, 1194, 1195, 1240, 1242, 1253, 1253, 1295, 1296, 1339, 1341, 1401, 1402, 1454, 1454, 1473, 1476, 1550, 1550, 1584, 1585, 1638, 1640, 1677, 1678, 1693, 1694, 3122, 3122, 3125, 3125, 3182, 3182, 3183, 3183, 3316, 3320, 3323, 3329, 3334, 3349, 3368, 3395], "q = (1, 0, 0)": [26, 36, 39, 45, 51, 55, 60, 60, 67, 72, 74, 80, 105, 108, 120, 129, 136, 136, 141, 154, 156, 158, 158, 161, 163, 166, 170, 180, 193, 196, 198, 206, 256, 258, 266, 281, 316, 319, 373, 375, 392, 400, 467, 468, 544, 549, 674, 676, 702, 705, 712, 718, 718, 723, 743, 744, 745, 750, 764, 766, 777, 781, 782, 786, 788, 797, 801, 802, 867, 871, 910, 916, 995, 1003, 1007, 1011, 1015, 1018, 1049, 1051, 1074, 1075, 1083, 1083, 1114, 1116, 1117, 1117, 1166, 1166, 1194, 1195, 1242, 1242, 1252, 1254, 1295, 1296, 1339, 1341, 1400, 1403, 1453, 1454, 1474, 1476, 1549, 1551, 1584, 1584, 1639, 1641, 1673, 1684, 1688, 1697, 3122, 3123, 3124, 3125, 3182, 3183, 3183, 3183, 3316, 3319, 3328, 3331, 3333, 3346, 3349, 3409], "q = (0, 0, 1/2)": [31, 31, 48, 48, 50, 50, 75, 75, 78, 78, 84, 84, 104, 104, 119, 119, 131, 131, 138, 138, 156, 156, 159, 159, 170, 170, 180, 180, 191, 191, 208, 208, 259, 259, 271, 271, 321, 321, 374, 374, 397, 397, 467, 467, 547, 547, 675, 675, 705, 705, 713, 713, 719, 719, 740, 740, 754, 754, 768, 768, 781, 781, 792, 792, 793, 793, 799, 799, 869, 869, 911, 911, 997, 997, 1010, 1010, 1016, 1016, 1050, 1050, 1075, 1075, 1083, 1083, 1115, 1115, 1115, 1115, 1166, 1166, 1195, 1195, 1241, 1241, 1253, 1253, 1296, 1296, 1340, 1340, 1401, 1401, 1453, 1453, 1474, 1474, 1550, 1550, 1585, 1585, 1638, 1638, 1678, 1678, 1693, 1693, 3122, 3122, 3125, 3125, 3182, 3182, 3183, 3183, 3318, 3318, 3328, 3328, 3339, 3339, 3374, 3374], "q = (1/2, 1/2, 1/2)": [33, 43, 44, 49, 57, 57, 64, 65, 71, 76, 82, 93, 99, 105, 115, 117, 132, 133, 137, 138, 156, 160, 162, 163, 169, 170, 172, 188, 188, 196, 199, 211, 258, 264, 268, 272, 318, 319, 373, 375, 394, 400, 465, 468, 546, 548, 675, 676, 704, 705, 709, 715, 718, 720, 741, 745, 751, 753, 765, 767, 778, 781, 786, 788, 792, 798, 799, 809, 864, 874, 905, 916, 994, 1003, 1006, 1012, 1015, 1018, 1050, 1050, 1074, 1075, 1083, 1083, 1114, 1115, 1116, 1116, 1166, 1166, 1195, 1195, 1241, 1241, 1252, 1255, 1295, 1296, 1340, 1340, 1401, 1401, 1453, 1454, 1474, 1475, 1550, 1550, 1584, 1585, 1638, 1639, 1673, 1683, 1689, 1696, 3122, 3123, 3124, 3125, 3182, 3183, 3183, 3183, 3317, 3318, 3328, 3331, 3332, 3334, 3356, 3392], "q = (1, 0, 1/2)": [34, 34, 49, 49, 52, 52, 68, 68, 75, 75, 86, 86, 110, 110, 116, 116, 129, 129, 136, 136, 159, 159, 162, 162, 170, 170, 176, 176, 195, 195, 202, 202, 258, 258, 271, 271, 318, 318, 374, 374, 396, 396, 467, 467, 548, 548, 675, 675, 703, 703, 711, 711, 721, 721, 743, 743, 752, 752, 766, 766, 779, 779, 790, 790, 797, 797, 799, 799, 868, 868, 911, 911, 998, 998, 1010, 1010, 1016, 1016, 1049, 1049, 1075, 1075, 1083, 1083, 1114, 1114, 1116, 1116, 1166, 1166, 1195, 1195, 1241, 1241, 1253, 1253, 1296, 1296, 1340, 1340, 1401, 1401, 1454, 1454, 1475, 1475, 1550, 1550, 1584, 1584, 1639, 1639, 1678, 1678, 1694, 1694, 3122, 3122, 3125, 3125, 3182, 3182, 3183, 3183, 3318, 3318, 3327, 3327, 3338, 3338, 3373, 3373]}, "dispersion_cm-1": {"(ζ, 0, 0)": {"ζ = 0": [0, 0, 0, 41, 48, 56, 62, 72, 73, 75, 91, 98, 107, 110, 114, 116, 133, "…", 3329, 3332, 3361, 3381, 3385], "ζ = 1/2*": [24, 25, 43, 44, 53, 55, 61, 63, 65, 82, 85, 94, 99, 107, 113, "…", 3331, 3333, 3352, 3365, 3398], "ζ = 1": [26, 36, 39, 45, 51, 55, 60, 61, 67, 72, 74, 80, 105, 108, 119, "…", 3331, 3333, 3346, 3349, 3409]}, "(0, ζ, 0)": {"ζ = 0": [0, 0, 0, 41, 48, 56, 62, 72, 73, 75, 91, 98, 103, 107, 114, 118, 133, "…", 3332, 3332, 3333, 3361, 3411], "ζ = 1/2*": [20, 22, 38, 42, 44, 59, 62, 64, 68, 80, 82, 100, 105, 106, 118, "…", 3330, 3334, 3336, 3359, 3409], "ζ = 1": [26, 36, 39, 45, 51, 55, 60, 61, 67, 72, 74, 80, 105, 108, 119, "…", 3331, 3333, 3346, 3349, 3409]}, "(0, 0, ζ)": {"ζ = 0": [0, 0, 0, 41, 48, 56, 62, 72, 73, 75, 91, 98, 107, 107, 114, 116, 133, "…", 3329, 3332, 3361, 3362, 3381], "ζ = 1/4*": [18, 26, 40, 45, 53, 53, 57, 73, 73, 80, 86, 98, 101, 107, 111, 125, "…", 3329, 3333, 3350, 3369, 3378], "ζ = 1/2": [31, 31, 48, 48, 50, 50, 75, 75, 78, 78, 84, 84, 104, 104, 119, 119, 131, 131, 138, 138, 156, 156, 159, 159, 170, 170, 179, 179, 191, 191, "…", 3183, 3183, 3318, 3318, 3328, 3328, 3339, 3339, 3374, 3374]}}, "density_of_states": {"bin_width_cm-1": 200, "percent_of_modes": [23, 9, 3, 16, 5, 14, 6, 8, 5, 0, 0, 0, 0, 0, 0, 6, 6, 0]}, "mean_frequency_cm-1": 1045, "mean_frequency_by_element_cm-1": {"K": 129, "C": 873, "O": 351, "N": 700, "H": 1677}, "debye_temperature_of_the_mean_frequency_K": 2004, "widest_gap_cm-1": 1425, "branch_groups": [{"branches": 32, "range_cm-1": [0, 214], "kinetic_energy_percent": {"N": 28, "O": 25, "C": 24, "K": 17}}, {"branches": 4, "range_cm-1": [249, 286], "kinetic_energy_percent": {"O": 71, "K": 12}}, {"branches": 2, "range_cm-1": [316, 321], "kinetic_energy_percent": {"C": 46, "N": 45}}, {"branches": 2, "range_cm-1": [373, 376], "kinetic_energy_percent": {"N": 62, "C": 32}}, {"branches": 2, "range_cm-1": [392, 401], "kinetic_energy_percent": {"C": 68, "H": 32}}, {"branches": 2, "range_cm-1": [465, 469], "kinetic_energy_percent": {"C": 46, "N": 45}}, {"branches": 2, "range_cm-1": [544, 550], "kinetic_energy_percent": {"C": 51, "N": 29, "H": 19}}, {"branches": 2, "range_cm-1": [674, 677], "kinetic_energy_percent": {"C": 88}}, {"branches": 6, "range_cm-1": [701, 724], "kinetic_energy_percent": {"H": 61, "C": 22, "N": 15}}, {"branches": 14, "range_cm-1": [739, 819], "kinetic_energy_percent": {"H": 61, "N": 21, "C": 17}}, {"branches": 2, "range_cm-1": [864, 874], "kinetic_energy_percent": {"H": 61, "C": 36}}, {"branches": 2, "range_cm-1": [905, 916], "kinetic_energy_percent": {"H": 80, "C": 19}}, {"branches": 6, "range_cm-1": [994, 1018], "kinetic_energy_percent": {"H": 50, "C": 37, "N": 13}}, {"branches": 2, "range_cm-1": [1049, 1052], "kinetic_energy_percent": {"N": 54, "C": 41}}, {"branches": 2, "range_cm-1": [1074, 1075], "kinetic_energy_percent": {"N": 90}}, {"branches": 2, "range_cm-1": [1083, 1084], "kinetic_energy_percent": {"C": 48, "H": 47}}, {"branches": 4, "range_cm-1": [1113, 1118], "kinetic_energy_percent": {"N": 52, "H": 31, "C": 17}}, {"branches": 2, "range_cm-1": [1165, 1167], "kinetic_energy_percent": {"N": 59, "C": 32}}, {"branches": 2, "range_cm-1": [1194, 1196], "kinetic_energy_percent": {"N": 98}}, {"branches": 2, "range_cm-1": [1240, 1243], "kinetic_energy_percent": {"H": 75, "C": 22}}, {"branches": 2, "range_cm-1": [1252, 1255], "kinetic_energy_percent": {"N": 90}}, {"branches": 2, "range_cm-1": [1295, 1296], "kinetic_energy_percent": {"C": 65, "N": 24, "H": 11}}, {"branches": 2, "range_cm-1": [1339, 1341], "kinetic_energy_percent": {"H": 42, "C": 36, "N": 22}}, {"branches": 2, "range_cm-1": [1400, 1403], "kinetic_energy_percent": {"C": 46, "H": 32, "N": 23}}, {"branches": 2, "range_cm-1": [1453, 1457], "kinetic_energy_percent": {"C": 53, "H": 34, "N": 13}}, {"branches": 2, "range_cm-1": [1473, 1476], "kinetic_energy_percent": {"C": 66, "H": 25}}, {"branches": 2, "range_cm-1": [1549, 1551], "kinetic_energy_percent": {"C": 69, "H": 25}}, {"branches": 2, "range_cm-1": [1584, 1585], "kinetic_energy_percent": {"C": 81, "N": 12}}, {"branches": 2, "range_cm-1": [1637, 1642], "kinetic_energy_percent": {"C": 86, "H": 11}}, {"branches": 4, "range_cm-1": [1673, 1697], "kinetic_energy_percent": {"H": 94}}, {"branches": 4, "range_cm-1": [3122, 3125], "kinetic_energy_percent": {"H": 92}}, {"branches": 4, "range_cm-1": [3182, 3183], "kinetic_energy_percent": {"H": 91}}, {"branches": 8, "range_cm-1": [3315, 3411], "kinetic_energy_percent": {"H": 94}}], "zero_point_energy_meV_per_atom": 194.3, "vibrational_free_energy_meV_per_atom": {"50 K": 194, "100 K": 192, "200 K": 185, "298 K": 174, "600 K": 120, "1000 K": 9}, "vibrational_entropy_J_per_K_mol_atoms": {"50 K": 1.8, "100 K": 4.5, "200 K": 8.9, "298 K": 12.6, "600 K": 21.9, "1000 K": 31.2}, "isochoric_heat_capacity_J_per_K_mol_atoms": {"50 K": 2.8, "100 K": 5.1, "200 K": 7.9, "298 K": 10.4, "600 K": 16.3, "1000 K": 19.9}, "isochoric_specific_heat_at_298_K_J_per_g_K": 1.03, "mean_on_site_force_constant_N_per_m": {"K": 50, "C": 804, "O": 518, "N": 595, "H": 239}, "rms_displacement_along_one_axis_at_298_K_Å": null, "rms_displacement_along_one_axis_at_0_K_Å": null, "rms_displacement_by_axis_at_298_K_Å": null}, "ground_state": {"method": "r²SCAN+rVV10", "program": "dft", "energy_above_hull_meV_per_atom": 199, "magnetic_order": "none"}, "notes_on_the_results": {"notes": ["The mode of 23 cm⁻¹ at q = (1/2, 1/2, 0) is within the calculation's noise of zero, and so might be imaginary.", "The zone's boundary is listed only where a wave doubles the cell. The softest mode there has 35% of its kinetic energy on N, 24% on C, 22% on K and 15% on O, and moves the atoms mostly along c. H moves furthest.", "A mode at Γ or on the zone's boundary is too soft, beside the calculation's noise, to be sure of its frequency or that it's real, so the displacements are unsettled and may be far off, and the sums at 50 to 200 K are less sure than the rest.", "The remaining notes are on the crystal's structure and ground state.", "Its volume ends 6% smaller than in the measured structure from which it began. The calculation leaves out thermal and zero-point expansion."]}, "run_times": {"this_property": ["r²SCAN+rVV10 single point, 311 runs: from 7 s (44 atoms, 32 k-points) to 24 s (88 atoms, 16 k-points) on 16 vCPUs (AMD EPYC), summing to 86 min.", "r²SCAN DFPT permittivity and Born charges with their ground state (44 atoms, 24 k-points, further k-points of its own for the field's response): 19 s on 16 vCPUs (AMD EPYC).", "phonopy, phonon spectrum and thermal properties from given force constants (44 atoms): 16 s on 4 vCPUs (AMD EPYC).", "phonopy, phonon density of states from given force constants (44 atoms): 7 s on 4 vCPUs (AMD EPYC).", "phonopy, phonon dispersion from given force constants (44 atoms): 2 s on 4 vCPUs (AMD EPYC).", "Together these used 23 vCPU-hours."]}}